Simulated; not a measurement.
{"step": "cyclo[CH(O)CHCH2CH2CHCH]* → chd* + O*", "abbreviations": {"chd": "1,3-cyclohexadiene, C6H8"}, "face": "Ir(111)", "about": "Part of a network of reactions for the thermal atomic layer deposition of Ir on itself. The slab was cut from the crystal at rev-vdW-DF2's lattice (a = 3.859 Å), and is 11.1 Å thick, with its lowest 67% of atoms held. In rev-vdW-DF2's tests of this slab with Cl, CO and an adatom, a finer k-mesh than the energies' moved an energy of adsorption by up to 0.02 eV (1.0%), a wider cell (where the site was the same) by 0.05 eV (2.3%), and more held layers by 0.06 eV (2.9%), where the percentages are of those energies' mean size.", "method": "Plane-wave PAW DFT in our DFT code. rev-vdW-DF2 made the structures and vibrations, from starts that learned potentials proposed, and r²SCAN+rVV10, optB88-vdW and RPBE are single points on those structures. optB88-vdW is close kin to rev-vdW-DF2, so their agreement shows little, and RPBE has no dispersion, so it binds large fragments too weakly. A star marks what is adsorbed. Each fragment is alone in its cell on a clean face, where a film that grows is crowded and rough. Energies are electronic, with no zero-point energy unless they say so. The slab is Ir96, with its lowest 64 atoms held, in a cell of 1.03 nm² by 27.5 Å, with a dipole correction. Its k-mesh is 2×2 shifted for structures and 3×3 shifted for energies, which are extrapolated from a Gaussian smearing of 0.2 eV. Each energy had a search for lower electronic states. rev-vdW-DF2's also tested for a magnet, and the other methods have spin only where it found one. Wavenumbers are with the slab held still, so by the reduced mass the stretch of a bond to one of its atoms is too low, by up to about half where that atom is much the lighter. Reactants and products are each at their lowest found, and apart, from runs that aren't among those timed here. Atoms count as bonded within 1.22 times the sum of their covalent radii plus 0.1 Å, and hollows of different stacking aren't told apart.", "search": "The learned potential PET-MAD began 18 scans and 40 guesses with the bonds half made, and refined the lowest, which it also tried at 24 other places. Another learned potential climbed from 32 copies of the lowest tops. DFT tried 2 of the lowest paths, and a lower one may exist. Moves between sites and conformers are taken to be faster than the step. One calculator jumped between all these structures, which is the likely cause of any warning on its trajectory's energy.", "known_errors": ["Against 15 barriers of small molecules on Ru, Rh, Ir and NiAl, derived from measurements (three are those of functionals that match molecular beams, one of them RPBE), the mean absolute error was 0.41 eV (46% of the mean size) in rev-vdW-DF2, 0.50 (55%) in r²SCAN+rVV10, 0.35 (39%) in optB88-vdW and 0.16 (18%) in RPBE. On average rev-vdW-DF2 put the 7 from the gas 0.56 eV (77%) too low, the 5 splittings on the surface 0.29 eV (31%) too low and the 3 recombinations 0.28 eV (22%) too high. In rev-vdW-DF2, 29 differences between them of over 0.2 eV (0.87 on average) were 58% off, and 86% had the right sign. So rev-vdW-DF2 missed our pass mark (0.2 eV and 25%, with differences under 50% off and 85% right in sign). RPBE met it. Trends between faces are barely tested. No measured case had a halogen, a precursor or a large ligand, or was on Mo or a silicide.", "A random 162 steps were searched again on PET-MAD alone, about three times as hard and from another seed. In rev-vdW-DF2 its top was over 0.1 eV lower (about 14% of a typical barrier) in 24, and that much higher in 11. Only 10 of the lower ones were converged saddles that lead to the products, and those were at most 0.5 eV lower.", "As a test of the program alone, VASP made r²SCAN+rVV10 single points on the same structures for 1099 steps of smaller fragments without spin. Its barriers differed from our DFT code's by a mean 0.004 eV (0.6% of their mean size), and by at most 0.03."], "outcome": "The top is a saddle that was converged on DFT's forces, with a negative curvature along its mode. DFT relaxations from its two sides gave the structures before and after it. Those could stop at 0.05 eV/Å, so either may be a shelf and no true minimum.", "top_above_the_reactants_eV": {"rev-vdW-DF2": 1.02, "r²SCAN+rVV10": 1.12, "optB88-vdW": 0.99, "RPBE": 1.07, "range": "0.13 eV, 12% of their mean size (0.13 eV without RPBE)"}, "reaction_energy_eV": {"rev-vdW-DF2": -0.55, "r²SCAN+rVV10": -0.56, "optB88-vdW": -0.52, "RPBE": -0.51, "range": "0.05 eV, 9% of their mean size (0.04 eV without RPBE)", "signs": "agree"}, "rates": {"about": "By transition-state theory, at kT/h over the highest in free energy of the top and the two sides, with no tunnelling, diffusion or count of equivalent paths. Where two fragments meet, a constant is per site, and is to be multiplied by both coverages. The adsorbate's atoms vibrate harmonically on a rigid slab, with imaginary modes and those under 50 cm⁻¹ raised to that, which understates the entropy of what is loosely bound.", "°C": [200, 300, 400], "forward": {"rev-vdW-DF2_zero_point_change_to_the_top_eV": -0.04, "rev-vdW-DF2_prefactor_over_the_top_at_300_°C_per_s": "1.5e+13", "log10_rate_constant_per_s": {"rev-vdW-DF2": [2.6, 4.5, 5.9], "r²SCAN+rVV10": [1.6, 3.7, 5.2], "optB88-vdW": [3.0, 4.8, 6.1], "RPBE": [2.1, 4.1, 5.5], "range": [1.4, 1.1, 0.9], "range_without_RPBE": [1.4, 1.1, 0.9]}}, "backward": {"rev-vdW-DF2_zero_point_change_to_the_top_eV": 0.01, "rev-vdW-DF2_prefactor_over_the_top_at_300_°C_per_s": "8.9e+12", "log10_rate_constant_per_s": {"rev-vdW-DF2": [-3.9, -0.9, 1.2], "r²SCAN+rVV10": [-5.1, -1.9, 0.3], "optB88-vdW": [-3.2, -0.4, 1.6], "RPBE": [-3.9, -1.0, 1.1], "range": [1.9, 1.5, 1.3], "range_without_RPBE": [1.9, 1.5, 1.3]}}}, "in_rev-vdW-DF2": {"apart": {"cyclo[CH(O)CHCH2CH2CHCH]*": "O to 1 Ir; C to 1 Ir (×3)", "chd*": "C to 1 Ir (×4)", "O*": "O to 3 Ir"}, "along_the_path": {"before": {"eV_against_the_top_on_the_structures_mesh": -0.51, "parting_O1–C2_Å": 1.47, "bonded": "O to 2 Ir; C to 1 Ir (×3)"}, "top": {"eV_against_the_top_on_the_structures_mesh": 0.0, "parting_O1–C2_Å": 1.95, "bonded": "O to 3 Ir; C to 1 Ir (×3)"}, "after": {"eV_against_the_top_on_the_structures_mesh": -1.34, "parting_O1–C2_Å": 2.74, "bonded": "O to 3 Ir; C to 1 Ir (×4)"}}, "at_the_top": {"bonds_to_the_slab_Å": {"O1–Ir(s)": [2.01, 2.15, 2.25], "C4–Ir(s)": [2.18], "C6–Ir(s)": [2.13], "C14–Ir(s)": [2.16]}, "own_bonds_Å": {"C2–C4": 1.46, "C4–C6": 1.51, "C6–C8": 1.53, "C8–C11": 1.54, "C2–C14": 1.48, "C11–C14": 1.55}, "bader_charge_e": -0.71, "bader_charges_e": {"O1": -0.79, "C2": 0.1, "C4": -0.09, "C6": -0.08, "C8": 0.04, "C11": 0.03, "C14": -0.09}, "work_function_eV": {"clean": 5.75, "with_it": 4.59}, "d_band_centre_of_the_bonded_atoms_when_clean_eV": -2.13, "largest_move_of_a_slab_atom_Å": 0.22, "wavenumbers_cm-1": "406i 87 125 164 211 243 319 356 414 438 474 505 530 590 735 799 821 862 884 909 952 1000 1008 1030 1078 1083 1112 1132 1174 1223 1256 1285 1311 1326 1341 1413 1428 2882 2901 2929 2958 2971 2975 2995 3020", "structure_Å": "O1 0.00 0.00 1.43; C2 0.71 1.39 2.59; H3 0.31 0.82 3.44; C4 2.11 1.26 2.23; H5 2.64 0.42 2.71; C6 2.88 2.56 2.16; H7 3.93 2.37 2.41; C8 2.32 3.63 3.09; H9 2.84 4.59 2.92; H10 2.59 3.32 4.12; C11 0.79 3.81 3.02; H12 0.52 4.77 2.56; H13 0.38 3.84 4.05; C14 0.07 2.68 2.24; H15 -1.00 2.68 2.52; Ir(s) -1.28 0.65 0.02; Ir(s) 0.16 -1.76 0.03; Ir(s) 1.64 0.65 0.19; Ir(s) 2.92 3.03 0.08; Ir(s) 0.14 3.01 0.11"}}, "run_times": ["a search for a fragment's poses with the learned potential PET-MAD (111 atoms): 801 s on 16 vCPUs (AMD EPYC).", "a search for a step's saddles with the learned potential PET-MAD (111 atoms): 1,766 s on 16 vCPUs (AMD EPYC).", "rev-vdW-DF2 search for a saddle and its ends in our DFT code, with the learned potential PET-MAD choosing the steps (111 atoms): 1,126 s on 16 vCPUs (AMD EPYC).", "rev-vdW-DF2 relaxation of a slab in our DFT code (96 atoms): 58 s on 16 vCPUs (AMD EPYC).", "rev-vdW-DF2 single point on a slab in our DFT code, with a search for lower electronic states, 3 runs (96 to 111 atoms): 30 to 641 s each on 16 vCPUs (AMD EPYC).", "r²SCAN+rVV10 single point on a slab in our DFT code, with a search for lower electronic states, 2 runs (96 to 111 atoms): 206 to 341 s each on 16 vCPUs (AMD EPYC).", "optB88-vdW single point on a slab in our DFT code, with a search for lower electronic states, 2 runs (96 to 111 atoms): 52 to 110 s each on 16 vCPUs (AMD EPYC).", "RPBE single point on a slab in our DFT code, with a search for lower electronic states, 2 runs (96 to 111 atoms): 39 to 86 s each on 16 vCPUs (AMD EPYC).", "searches for saddles and their ends with a learned potential, and not DFT (111 atoms): 16 s on one shared H100.", "rev-vdW-DF2 force constants of an adsorbate by finite differences in our DFT code, 3 runs (111 atoms): 826 to 924 s each on 16 vCPUs (AMD EPYC)."]}